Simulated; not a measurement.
{"property": "hyperfine couplings of a paramagnetic defect, as ESR and ENDOR would see them", "host": "silicon", "formula": "Si", "defect": "In on a site of Si next to an interstitial O", "symbol": "In_Si–O_i", "charge": 0, "spin_S": "1/2", "method": "Every coupling is calculated by DFT, and not measured, in the plane-wave PAW program VASP 6.6.1 (a patched build), with the tensors as in Szász, Hornos, Marsman and Gali (Phys. Rev. B 88, 075202). Each is under its method's name: the screened hybrid HSE06; DD-PBE0, an unscreened hybrid with a share of 1/ε∞ = 0.089 of exact exchange (with ε∞ from HSE06 in our DFT code); the meta-GGA r²SCAN; or the GGA PBEsol. With less exact exchange a trapped carrier tends to spread further. The cell has 216 sites, on r²SCAN's lattice from our DFT code, with the Γ point alone, a cutoff of 400 eV and the PAW files In, O and Si_GW. The starting structure and the spin came from an earlier search over sites, shapes and spins, in r²SCAN and HSE06 in our DFT code. HSE06 relaxed it at that spin, aiming at forces under 0.05 eV/Å. Each method was then made self-consistent at that one structure and spin, from HSE06's orbitals. To show the one k-point's error, which is probably smaller in the hybrids, PBEsol was also run on a 2×2×2 Monkhorst–Pack mesh. The contact term includes VASP's perturbative term for the core's polarisation at O, which VASP finds with a GGA's potential in every method. It leaves out the frozen core's polarisation at In and Si. No quadrupole coupling is given for In, as the field gradient there depends too much on the PAW file or on spin–orbit coupling. The calculation is scalar-relativistic, with no spin–orbit coupling, and so has no g shift and no orbital term. It has no vibrations either. Nuclear spins, moments and abundances are from EasySpin's table, after Stone (IAEA INDC(NDS)-0658 and 0650).", "lab_check": "For nuclei other than transition-metal guests' own, the method passed its check against 73 measured couplings of 45 centres: HSE06's median error in a coupling's size was 7%, with 65 within 30%. DD-PBE0's was 7%, r²SCAN's 10% and PBEsol's 19%. HSE06's median error in 16 measured quadrupole couplings' sizes was 8%, and 58 of 71 centres had the point group of their source's model. Signs weren't checked, and many of the measured values were read from abstracts or from others' tables. Another 8 measured centres have no finished calculation.", "known_error": "In tests in HSE06 on a few centres, the largest coupling of the atom with the most spin changed by up to 7% in a cell twice as large (5 centres, in SiC, AlN, Si₃N₄ and HfO₂), by up to 3% with a higher cutoff and finer grids (9 centres), and by under 1% when relaxed further (10). In the first two of those tests, weaker couplings changed by up to 11% and 6%. All of those were at the Γ point. For five more centres in smaller cells of InGaZnO₄, In₂O₃ and ZnO, three of them at a mean-value point, the higher cutoff and finer grids changed none by over 4%. In narrower gaps the spin reaches further, and the errors are larger: for Se⁺ in Si, in PBEsol, 512 sites on a mesh changed the nearest Si's coupling by about 20%, and a weaker one by over a factor of two. Each PAW file was tested on a few small radicals or free ions, against all-electron X2C in PySCF in the same functional, with the coupling's operator by our own code. Each isotope below has VASP's error in a for the worst test with s-like spin, and for the worst with pure p or d spin, whose a comes from polarisation alone, where there was such a test. Those errors are percentages of the all-electron HSE06 value, and a positive one lies on the side away from zero. With p or d spin, much of r²SCAN's and PBEsol's difference from HSE06 in a is this error in the core's treatment, so b and the atoms' spins compare the functionals more fairly. The field gradients weren't tested in that way. Quadrupole couplings of B, Zn, Ga, Ge and In may be somewhat off. Searching 61 defects again, with three times the random moves, found a lower state at 7 of their 183 stable charges (4%).", "definitions": "Couplings are for H = S·A·I, with the state's whole spin S, and include the sign of the isotope's magnetic moment. The isotropic part a is the contact term. The axial part b is half of the dipolar principal value of largest size, so an axial tensor has a + 2b along its axis and a − b across it. At g = 2, 28.0 MHz splits a line by 1 mT. Vzz is the electric field gradient's principal value of largest size, and η is |Vxx − Vyy|/|Vzz|. In the methods other than HSE06, b and Vzz are from the principal values whose axes lie nearest to HSE06's. An atom's spin is the net spin, in electrons, of all the space that is nearer to it than to any other atom, so a vacancy's is shared among its neighbours. The parts by angular momentum are those within its PAW sphere, which misses much of a diffuse orbital and can take in some of a neighbour's. Places are in Å from the defect's middle. They and the axes are in the Cartesian frame of the primitive cell below. A small v is a vacancy.", "structure_in_HSE06": {"in_words": "One O lies between the sites, with 2 Si at 1.62 to 1.64 Å. One In lies on a 4-fold site of Si, with 4 Si at 2.51 to 2.65 Å and 1 O at 2.93 Å. Those two atoms are 2.93 Å apart. Of the host's other atoms, these have drawn apart: Si–Si from 2.36 to 3.18 Å.", "atoms_as_element_x_y_z_spin": ["O -1.02 1.01 0.29 0.05", "In 1.02 -1.01 -0.29 0.15", "Si -0.32 0.31 1.58 0.29", "Si -2.04 2.04 -0.47 0.01", "Si 2.30 0.65 -1.67 0.00", "Si -0.65 -2.30 -1.67 0.00", "Si 2.37 -2.36 1.37 0.13", "Si -3.33 0.53 -1.69 0.00", "Si -0.53 3.33 -1.69 0.00", "Si -1.89 -0.98 2.65 0.03", "Si 0.98 1.89 2.65 0.03", "Si -3.26 3.26 1.12 0.00"]}, "spin_on_all_atoms_by_element": {"HSE06": {"In": 0.14, "O": 0.06, "Si": 0.8}, "DD-PBE0": {"In": 0.13, "O": 0.05, "Si": 0.82}, "r²SCAN": {"In": 0.13, "O": 0.05, "Si": 0.82}, "PBEsol": {"In": 0.1, "O": 0.03, "Si": 0.87}, "PBEsol on the mesh": {"In": 0.12, "O": 0.05, "Si": 0.82}}, "isotopes": {"¹¹⁵In": {"I": "9/2", "γ/2π_MHz/T": 9.386, "Q_barn": 0.77, "natural_abundance_percent": 95.71, "tests_on_radicals": {"with s-like spin": {"all_electron_a_in_HSE06_MHz": 3007, "VASP's_error_percent": {"HSE06": -1, "r²SCAN": 1, "PBEsol": 4}}, "with pure p spin": {"all_electron_a_in_HSE06_MHz": -489, "VASP's_error_percent": {"HSE06": 8, "r²SCAN": 53, "PBEsol": 2}}, "VASP's_error_in_b_in_HSE06_percent": 2}}, "¹⁷O": {"I": "5/2", "γ/2π_MHz/T": -5.774, "Q_barn": -0.0256, "natural_abundance_percent": 0.038, "tests_on_radicals": {"with s-like spin": {"all_electron_a_in_HSE06_MHz": -275, "VASP's_error_percent": {"HSE06": 3, "r²SCAN": 15, "PBEsol": 6}}, "with pure p spin": {"all_electron_a_in_HSE06_MHz": -58.8, "VASP's_error_percent": {"HSE06": 5, "r²SCAN": 69, "PBEsol": 19}}, "VASP's_error_in_b_in_HSE06_percent": 2}}, "²⁹Si": {"I": "1/2", "γ/2π_MHz/T": -8.465, "natural_abundance_percent": 4.6832, "tests_on_radicals": {"with s-like spin": {"all_electron_a_in_HSE06_MHz": -416, "VASP's_error_percent": {"HSE06": 1, "r²SCAN": -5, "PBEsol": 2}}, "with pure p spin": {"all_electron_a_in_HSE06_MHz": -145, "VASP's_error_percent": {"HSE06": 3, "r²SCAN": -15, "PBEsol": 8}}, "VASP's_error_in_b_in_HSE06_percent": -1}}}, "about_the_shells": "No symmetry was imposed on the runs. The approximate point group has those of the crystal's operations that keep the nearby atoms within 0.07 Å (0.2 Å in a flexible network, if its bonds match), and the main spins and their couplings within 15%, in HSE06 or on a mesh if one was run. Spins and tensors are averaged over it, since the supercell and its k-point often have less symmetry than the defect. Where they split like nuclei by more than that, the group found is too low. A shell is the nuclei of one element that lie about as far from the defect's middle and whose principal values match within about 5% of the largest, by symmetry or by chance. Its values are their mean, and its place, neighbours and axis are those of one of them. Only the defect's own atoms, those with the most spin and the most strongly coupled are given, and none that lies nearly as close to the defect's image in the next cell. The values are for one frozen structure, whose spin can be gathered on fewer atoms than ESR finds. A real centre that hops or tunnels between like distortions shows their average, and one on another of the host's sites may differ.", "approximate_point_group": "Cs", "shells": [{"nucleus": "¹¹⁵In", "count": 1, "role": "the defect's own", "place_Å": "1.02 -1.01 -0.29", "from_the_nearest_atom_with_the_most_spin_Å": 2.65, "neighbours": "4 Si at 2.51 to 2.65 Å", "spin_on_each_atom": {"HSE06": 0.145, "DD-PBE0": 0.128, "r²SCAN": 0.126, "PBEsol": 0.1, "PBEsol on the mesh": 0.125}, "spin_in_its_sphere_in_HSE06": {"p": 0.17, "d": 0.028}, "isotropic_a_MHz": {"HSE06": -174, "DD-PBE0": -131, "r²SCAN": -164, "PBEsol": -51.9, "PBEsol on the mesh": -64.5}, "axial_b_MHz": {"HSE06": 95.0, "DD-PBE0": 83.8, "r²SCAN": 85.6, "PBEsol": 63.7, "PBEsol on the mesh": 78.8}, "principal_values_in_HSE06_MHz": [-273, -265, 16.0], "axis_of_b_in_HSE06": "0.67 -0.67 -0.33"}, {"nucleus": "¹⁷O", "count": 1, "role": "the defect's own", "place_Å": "-1.02 1.01 0.29", "from_the_nearest_atom_with_the_most_spin_Å": 1.62, "neighbours": "2 Si at 1.62 to 1.64 Å", "spin_on_each_atom": {"HSE06": 0.055, "DD-PBE0": 0.048, "r²SCAN": 0.049, "PBEsol": 0.034, "PBEsol on the mesh": 0.05}, "spin_in_its_sphere_in_HSE06": {"s": 0.004, "p": 0.038}, "isotropic_a_MHz": {"HSE06": -37.7, "DD-PBE0": -32.3, "r²SCAN": -39.1, "PBEsol": -24.1, "PBEsol on the mesh": -30.4}, "core's_part_of_a_in_HSE06_MHz": 6.13, "axial_b_MHz": {"PBEsol": -4.32, "PBEsol on the mesh": -7.01}, "principal_values_in_HSE06_MHz": [-53.6, -30.0, -29.4], "axis_of_b_in_HSE06": "0.62 -0.62 -0.49", "quadrupole_coupling_eQVzz/h_MHz": {"HSE06": -5.14, "DD-PBE0": -4.99, "r²SCAN": -4.92, "PBEsol": -4.76, "PBEsol on the mesh": -4.77}, "η_in_HSE06": 0.43}, {"nucleus": "²⁹Si", "count": 1, "role": "the one with the most spin in HSE06", "place_Å": "-0.32 0.31 1.58", "neighbours": "1 O at 1.62 Å, 2 Si at 2.30 Å and 1 In at 2.65 Å", "spin_on_each_atom": {"HSE06": 0.289, "DD-PBE0": 0.251, "r²SCAN": 0.26, "PBEsol": 0.187, "PBEsol on the mesh": 0.217}, "spin_in_its_sphere_in_HSE06": {"s": 0.015, "p": 0.108, "d": 0.005}, "isotropic_a_MHz": {"HSE06": -115, "DD-PBE0": -94.9, "r²SCAN": -122, "PBEsol": -73.0, "PBEsol on the mesh": -89.5}, "axial_b_MHz": {"HSE06": -37.5, "DD-PBE0": -32.6, "r²SCAN": -33.9, "PBEsol": -24.2, "PBEsol on the mesh": -27.5}, "principal_values_in_HSE06_MHz": [-190, -78.1, -76.6], "axis_of_b_in_HSE06": "-0.57 0.57 0.59"}, {"nucleus": "²⁹Si", "count": 1, "place_Å": "2.37 -2.36 1.37", "from_the_nearest_atom_with_the_most_spin_Å": 3.79, "neighbours": "3 Si at 2.32 to 2.35 Å and 1 In at 2.53 Å", "spin_on_each_atom": {"HSE06": 0.131, "DD-PBE0": 0.118, "r²SCAN": 0.122, "PBEsol": 0.09, "PBEsol on the mesh": 0.117}, "spin_in_its_sphere_in_HSE06": {"s": 0.006, "p": 0.051, "d": 0.002}, "isotropic_a_MHz": {"HSE06": -47.5, "DD-PBE0": -39.0, "r²SCAN": -51.1, "PBEsol": -30.2, "PBEsol on the mesh": -39.0}, "axial_b_MHz": {"HSE06": -16.7, "DD-PBE0": -15.1, "r²SCAN": -15.6, "PBEsol": -11.1, "PBEsol on the mesh": -14.8}, "principal_values_in_HSE06_MHz": [-80.9, -31.5, -30.0], "axis_of_b_in_HSE06": "0.65 -0.65 0.40"}, {"nucleus": "²⁹Si", "count": 1, "place_Å": "4.96 -4.96 1.15", "from_the_nearest_atom_with_the_most_spin_Å": 7.47, "neighbours": "4 Si at 2.35 to 2.36 Å", "spin_on_each_atom": {"HSE06": 0.031, "DD-PBE0": 0.031, "r²SCAN": 0.031, "PBEsol": 0.027, "PBEsol on the mesh": 0.034}, "spin_in_its_sphere_in_HSE06": {"s": 0.003, "p": 0.01, "d": 0.001}, "isotropic_a_MHz": {"HSE06": -24.1, "DD-PBE0": -22.2, "r²SCAN": -25.2, "PBEsol": -19.2, "PBEsol on the mesh": -21.2}, "axial_b_MHz": {"HSE06": -3.65, "DD-PBE0": -3.52, "r²SCAN": -3.58, "PBEsol": -2.96, "PBEsol on the mesh": -3.94}, "principal_values_in_HSE06_MHz": [-31.4, -21.0, -20.0], "axis_of_b_in_HSE06": "0.58 -0.58 0.56"}, {"nucleus": "²⁹Si", "count": 1, "place_Å": "3.60 -3.60 -0.20", "from_the_nearest_atom_with_the_most_spin_Å": 5.82, "neighbours": "4 Si at 2.35 to 2.36 Å", "spin_on_each_atom": {"HSE06": 0.045, "DD-PBE0": 0.045, "r²SCAN": 0.043, "PBEsol": 0.04, "PBEsol on the mesh": 0.047}, "spin_in_its_sphere_in_HSE06": {"s": 0.002, "p": 0.014, "d": 0.003}, "isotropic_a_MHz": {"PBEsol": -13.0}, "axial_b_MHz": {"HSE06": -5.18, "DD-PBE0": -5.09, "r²SCAN": -5.04, "PBEsol": -4.52, "PBEsol on the mesh": -5.11}, "principal_values_in_HSE06_MHz": [-28.4, -13.6, -12.1], "axis_of_b_in_HSE06": "0.60 -0.60 -0.53"}, {"nucleus": "²⁹Si", "count": 2, "place_Å": "-3.24 0.50 3.90", "from_the_nearest_atom_with_the_most_spin_Å": 3.73, "neighbours": "4 Si at 2.35 to 2.37 Å", "spin_on_each_atom": {"HSE06": 0.031, "DD-PBE0": 0.032, "r²SCAN": 0.033, "PBEsol": 0.03, "PBEsol on the mesh": 0.03}, "spin_in_its_sphere_in_HSE06": {"s": 0.002, "p": 0.013, "d": 0.001}, "isotropic_a_MHz": {"PBEsol": -15.0, "PBEsol on the mesh": -20.5}, "axial_b_MHz": {"HSE06": -4.31, "DD-PBE0": -4.38, "r²SCAN": -4.52, "PBEsol": -4.11, "PBEsol on the mesh": -3.89}, "principal_values_in_HSE06_MHz": [-27.5, -14.9, -14.4], "axis_of_b_in_HSE06": "-0.57 0.51 0.64"}, {"nucleus": "²⁹Si", "count": 1, "place_Å": "-2.04 2.04 -0.47", "from_the_nearest_atom_with_the_most_spin_Å": 3.18, "neighbours": "1 O at 1.64 Å and 3 Si at 2.33 to 2.35 Å", "spin_on_each_atom": {"HSE06": 0.009, "DD-PBE0": 0.011, "r²SCAN": 0.011, "PBEsol": 0.012, "PBEsol on the mesh": 0.009}, "spin_in_its_sphere_in_HSE06": {"s": 0.002, "p": 0.005, "d": 0.001}, "isotropic_a_MHz": {"DD-PBE0": -16.0, "r²SCAN": -16.9, "PBEsol": -16.2, "PBEsol on the mesh": -12.4}, "axial_b_MHz": {"HSE06": -1.81, "DD-PBE0": -1.85, "r²SCAN": -1.9, "PBEsol": -1.85, "PBEsol on the mesh": -1.55}, "principal_values_in_HSE06_MHz": [-18.3, -12.9, -12.8], "axis_of_b_in_HSE06": "0.41 -0.41 0.81"}], "agreement_between_methods": {"about": "Each is against HSE06. The overlap is 1 − Σ|s − s′|/Σ(|s| + |s′|) over all atoms, and is 1 where their spins are the same. The counts and the mean are over the shells above that have a principal value of 5 MHz or more in HSE06, and the mean is of the changes' sizes, in the principal value whose axis lies nearest to that of HSE06's largest.", "DD-PBE0": {"overlap_of_the_atoms'_spins": 0.93, "shells_with_the_same_sign_of_a": "8 of 8", "same_strongest_shell": true, "mean_change_in_the_largest_principal_value_percent": 12}, "r²SCAN": {"overlap_of_the_atoms'_spins": 0.93, "shells_with_the_same_sign_of_a": "8 of 8", "same_strongest_shell": true, "mean_change_in_the_largest_principal_value_percent": 5}, "PBEsol": {"overlap_of_the_atoms'_spins": 0.77, "shells_with_the_same_sign_of_a": "8 of 8", "same_strongest_shell": false, "mean_change_in_the_largest_principal_value_percent": 29}}, "host_crystal": {"space_group": "Fd-3m", "primitive_cell_Å": ["0.0000 2.7221 -2.7221", "-2.7221 -2.7221 0.0000", "0.0000 2.7221 2.7221"], "supercell_matrix": [[-3, -6, -3], [-3, 0, 3], [-3, 0, -3]], "nearest_image_Å": 16.3}, "run_times": ["a rough start in PBEsol or PBEsol+U, an HSE06 relaxation, and the couplings in HSE06 and then in the three other methods, and in PBEsol on a mesh, in VASP (217 atoms): 6,360 s on 32 vCPUs (AMD EPYC)."]}